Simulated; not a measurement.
{"formula": "Tl3O4", "space_group": "Fd-3m", "property": "orbital make-up of the electronic states", "method": {"name": "r²SCAN, with Löwdin's projections of the states", "program": "our DFT code", "known_error": "In our tests on 61 crystals, our DFT code and VASP agreed within 0.05 eV on a centre and 1 point on a share nine times in ten, but another choice of orbitals often changes a share by 10 to 60% of itself, and typically moves a centre by 0.1 eV, or by 0.3 for an early metal's d and 0.7 for a metal's p."}, "notes": ["Our DFT code projects the states on free atoms' orbitals, made orthogonal by Löwdin's method, and our own script averages over energy, so counts and shares are approximate.", "A shell's centre is the mean energy of the middle 80% of its filled states, over all its element's atoms, and its marks are the means around their 10% and 90% points. Its count includes its share of the bonds, so a formally empty shell has one too.", "What a shell has below the lowest energy that is counted, as in the 2s bands of N, O and F, is left out, so its count can be short.", "Energies are from the Fermi level, and states are counted down to −12 eV, or −17 for Tl 6s. A shell may have gaps between its marks, so its centre is a mean and needn't be a level. Weight in a distant band can pull a mark far out, and the centre too.", "Densities of states are of both spins, and are converged to about 5%, except beside narrow peaks and in dips. Those at the Fermi level are averaged over about 0.1 eV, so beside a steep edge they take in its tail.", "The rest of the states lies in shells that aren't named, such as most elements' outer s, or in no orbital, as between the atoms.", "These states are calculated without spin–orbit coupling, which would split Tl 6p."], "values": {"filled_shells": {"Tl 6s": {"electrons_per_atom": 0.9, "centre_eV": -6.42, "lower_mark_eV": -7.4, "upper_mark_eV": -2.2}, "Tl 6p": {"electrons_per_atom": 0.7, "centre_eV": -4.35, "lower_mark_eV": -7.2, "upper_mark_eV": -2.6}, "O 2p": {"electrons_per_atom": 4.8, "centre_eV": -3.93, "lower_mark_eV": -7.3, "upper_mark_eV": -2.3}}, "states_at_the_fermi_level_per_eV_per_atom": 0.25, "mean_states_per_eV_per_atom_in_ranges_from_the_fermi_level": {"−1.5 to 0 eV": 0.085, "−0.3 to 0 eV": 0.18, "0 to 0.3 eV": 0.29, "0 to 1.5 eV": 0.17}, "shares_at_the_fermi_level_percent": {"O 2p": 44, "Tl 6s": 37, "Tl 6p": 10, "the rest": 9}, "states_at_the_fermi_level_per_eV_per_atom_of_its_element": {"Tl 6s": 0.21, "Tl 6p": 0.06, "O 2p": 0.19}}, "structure": {"origin_choice": 2, "cell": {"a": 9.663}, "sites": [["Tl", "8a", 0.125, 0.125, 0.125], ["Tl", "16d", 0.5, 0.5, 0.5], ["O", "32e", 0.2624, 0.2624, 0.2624]], "relaxed_in": "r²SCAN", "starting_structure": "a calculated one, made by putting other elements into a structure from the Materials Project or the Crystallography Open Database and relaxing it with the learned potential PET-OMat"}, "ground_state": {"method": "r²SCAN", "program": "our DFT code", "energy_above_hull_meV_per_atom": 34, "magnetic_order": "none"}, "notes_on_the_results": {"notes": ["Within 1.5 eV of the Fermi level the density of states, per eV and atom and averaged over about 0.1 eV, is highest (0.32) at +0.30 eV. It stays above half of that from −0.18 to +0.47 eV. Unaveraged, it is under 0.002, as in a gap or a very light band, from about +0.48 to +1.03 eV."]}, "run_times": {"this_property": ["Our DFT code, r²SCAN single point with density of states (14 atoms, 7×7×7 k-mesh, 12×12×12 k-mesh for the density of states): 12 s on 16 vCPUs (Intel Xeon)."]}}